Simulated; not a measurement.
{"formula": "Y3Ni2Al7", "space_group": "R-3m", "property": "relaxed structure and formation energy", "method": {"name": "r²SCAN", "program": "dft", "known_error": "On alloys and other crystals with few anions or none in our tests, it missed measured formation enthalpies by 0.05 eV per atom and volumes by 1.5% on average. Its competing phases and elements may have used any of our builds. Put on one zero, their energies agreed within 0.13 meV per atom in nine of ten, but about one magnetic run in fifty ended in another state."}, "notes": ["A learned potential took the relaxation's first steps, and DFT finished it. No distortion of lower symmetry was looked for, except any that an order of spins or orbitals brings, so the crystal may be unstable against one.", "The hull is built from a list of measured and predicted phases of these elements, in the same method. Most of those were relaxed by a learned potential and then loosely by DFT, which in a few left the potential's cell as it was.", "In our tests the cohesive energies of 22 transition metals missed by 0.4 eV per atom on average, and a compound carries its elements' errors in proportion.", "The states at the Fermi level are averaged over about 0.1 eV.", "A label such as Y1 counts that element's sites, in the structure's order.", "The formation energy is relative to hcp Y (ferromagnetic in r²SCAN, unlike the real metal; the moments lower that metal by about 40 meV per Y atom), ferromagnetic fcc Ni and fcc Al.", "Our list of phases has no other structure of this formula, so none was compared."], "structure": {"cell": {"a": 5.431, "c": 25.285}, "sites": [["Y", "3a", 0, 0, 0], ["Y", "6c", 0, 0, 0.1437], ["Ni", "6c", 0, 0, 0.3351], ["Al", "3b", 0, 0, 0.5], ["Al", "18h", 0.1644, 0.8356, 0.2584]], "relaxed_in": "r²SCAN", "before_relaxation": {"source": "a calculated one from the Alexandria database", "space_group": "R-3m", "cell": {"a": 5.463, "c": 25.37}, "sites": [["Y", "3a", 0, 0, 0], ["Y", "6c", 0, 0, 0.1437], ["Ni", "6c", 0, 0, 0.3352], ["Al", "3b", 0, 0, 0.5], ["Al", "18h", 0.1641, 0.8359, 0.2579]]}}, "values": {"formation_energy_eV_per_atom": -0.618, "energy_above_hull_meV_per_atom": 17, "cohesive_energy_eV_per_atom": 4.52, "band_gap_eV": 0.0, "states_at_fermi_level_per_eV_per_atom": 0.45, "unenhanced_sommerfeld_coefficient_mJ_per_K2_per_mol_of_atoms": 1.06, "density_g_per_cm3": 4.42, "volume_Å3_per_atom": 17.94, "magnetic_order": "none", "dimensions_of_bonding": 3, "is_polar": false, "nearest_neighbours_Å": {"Ni–Al": 2.44, "Al–Al": 2.68, "Y–Ni": 3.14, "Y–Al": 3.19}, "neighbours": {"Y1": "6 Ni at 3.14 Å, 12 Al at 3.31 Å and 2 Y at 3.63 Å", "Y2": "12 Al (3 at 3.19, 6 at 3.22 and 3 at 3.29 Å) and 4 Y (3 at 3.34 and 1 at 3.63 Å)", "Ni": "6 Al (3 at 2.44 and 3 at 2.48 Å), 3 Y at 3.14 Å and 3 Ni at 3.14 Å", "Al1": "6 Al at 2.81 Å and 6 Y at 3.19 Å [icosahedron]", "Al2": "2 Ni at 2.44 and 2.48 Å, 5 Al (2 at 2.68, 2 at 2.75 and 1 at 2.81 Å) and 5 Y (2 at 3.22, 1 at 3.29 and 2 at 3.31 Å)"}, "lowest_mixture_of_other_formulas": [{"formula": "YNiAl3", "space_group": "Pnma", "share_of_atoms": 0.417, "formation_energy_eV_per_atom": -0.63, "structure_is_from": "the Materials Project"}, {"formula": "YNiAl2", "space_group": "Cmcm", "share_of_atoms": 0.333, "formation_energy_eV_per_atom": -0.681, "structure_is_from": "the Materials Project"}, {"formula": "YAl2", "space_group": "Fd-3m", "share_of_atoms": 0.25, "formation_energy_eV_per_atom": -0.581, "structure_is_from": "the Materials Project"}], "energy_above_that_mixture_meV_per_atom": 17}, "notes_on_the_results": {"notes": ["The relaxed crystal is itself among the listed phases, one from Alexandria.", "No lower state came from starting with parallel or opposed spins."]}, "run_times": {"relaxation_and_ground_state": ["The learned potential PET-OMat, first guess at the structure, which DFT may not use (12 atoms): 10 s on 4 vCPUs (Intel Xeon).", "r²SCAN single point, 8 runs (12 atoms): from 7 s (196 k-points, light settings) to 19 s (196 k-points, spin-polarised, light settings) on 4 vCPUs (AMD EPYC), summing to 97 s.", "r²SCAN single point, 4 runs (24 atoms, spin-polarised, light settings): from 10 s (98 k-points) to 25 s (100 k-points) on 16 vCPUs (AMD EPYC), summing to 70 s.", "r²SCAN relaxation, 2 runs (12 atoms): 7 s (196 k-points, 5 steps) and 9 s (500 k-points, 4 steps) on 16 vCPUs (AMD EPYC).", "r²SCAN single point with band energies (12 atoms, 196 k-points, bands at 150 k-points): 9 s on 16 vCPUs (AMD EPYC).", "Together these used 32 vCPU-minutes."]}}